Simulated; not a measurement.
{"material": "Bi on GaAs(110)", "family": "semiconductors under one contact", "design": {"semiconductor": "GaAs", "face": "(110)", "contact": "Bi"}, "name": "Bi on GaAs(110)", "semiconductor": "GaAs", "semiconductor_face": "(110)", "contact": "Bi", "contact_structure": "arsenic type", "contact_space_group": "R-3m", "spin": "none, so any magnetic order is left out", "terminating_element": null, "segregated_element": null, "method": "Periodic cells of alternating semiconductor and contact, each with two interfaces and its own orientation of the contact, which takes the strain. The learned potential PET-MAD chose each cell's endings and arrangement. Our DFT code then relaxed all but the semiconductor's middle in r²SCAN (PAW, 480 eV). A barrier joins r²SCAN's Fermi level to the bulk's HSE06 band edges through the electrostatic potential in that middle, with spin–orbit coupling in the valence edge. It and the interface energy are means of the cell's two interfaces. The interface energy is against the bulk semiconductor and the strained contact, whose strain energy is the learned potential's, at the chemical potentials given, which are in the middle of any range that is left free, and against the pure element for any added atoms. That with no reservoir has each cell at the potentials that favour it least, of those that the two crystals allow. A relaxation has settled once its forces are under 0.12 eV/Å and the next step promises under 0.03 eV, or once they are under 0.35 eV/Å and two steps have gained under 0.03 eV.", "check_against_measurements": {"summary": "The calculated electron barriers were compared with 84 published values, for cleanly laid metals and a few silicides on 16 semiconductors, and their difference between two semiconductors under one contact was 0.42 eV off (root mean square), or 0.38 eV without two partly finished cases. Diamond, SiC, GaN and ZnO were then set aside, as their barriers had been 0.6 to 1.2 eV off in separate checks of changing the contact, and on the other eleven it was 0.30 eV off, against 0.58 eV for predicting none, with barriers that were 0.16 eV too low on average, and nearly 0.4 eV on ZnS, ZnTe and CdTe. The difference between two contacts on one III–V crystal was worse than predicting none, and so was that between two nitrides or other such compounds on Si or Ge. On Ge, counting a later comparison, six of the seven contacts that were calculated under 0.35 eV measure 0.49 to 0.60. The ordered alloys, InAs, GaSb, AlSb, AlP, BP, BAs, BeTe, CdSe, the polar faces of CdS, compound contacts on any of these but Si and Ge, hole barriers, interface energies and the effect of changing the face are unchecked.", "properties": {"electron barrier": {"bar": "missed, with an error in a change of 0.42 eV, against a bar of 0.40 and 1.50 for predicting no change, once two partly finished cases are counted", "least_change_taken_as_resolved": "0.45 eV"}}, "failed": {"a barrier's change between two contacts on one III–V crystal": "an error in a change of 0.22 eV, against a bar of 0.40 and 0.17 for predicting no change", "a barrier's change between two nitrides or other such compounds on Si or Ge": "an error in a change of 0.36 eV, against a bar of 0.40 and 0.26 for predicting no change"}}, "notes": ["arsenic's chemical potential is against its layers as r²SCAN relaxed them, which lie much further apart than in grey arsenic", "every interface is clean and at 0 K; the search lets the outer 3 to 4 Å of each crystal mix, which for a reactive metal can take up most or all of the contact, as that may be only 11 Å thick", "the search is short and can miss the lowest arrangement, and the barriers have no image lowering or band bending", "the k-mesh is shifted to leave out the zone's centre, so states at a band's very edge aren't sampled; a negative barrier means that the Fermi level lies in the band, and its size is rough", "VASP supplied the band edges' small steps from the k-mesh to the true extrema, and the spin–orbit shift"], "electron_barrier_eV": 0.74, "hole_barrier_eV": 0.49, "hse06_band_gap_eV": 1.23, "interface_energy_J_per_m2": 0.63, "interface_energy_with_no_reservoir_J_per_m2": 0.64, "values_are": "means over the cells", "cells_without_a_result": 0, "barrier_standard_error_eV": 0.08, "barrier_standard_error_is": "from the 0.14 eV by which such a contact's cells usually scatter", "chemical_potentials_against_the_elements_eV": {"Ga": -0.45, "As": -0.45, "Bi": 0.0}, "cells": [{"contact_face": "(0001)", "contact_strains_percent": [2.2, 0.1], "area_angstrom2": 90.9, "formula": "As56Bi34Ga56", "electron_barrier_eV": 0.82, "hole_barrier_eV": 0.4, "interface_energy_J_per_m2": 0.59, "k_mesh": [4, 2, 1], "largest_force_eV_per_angstrom": 0.102, "relaxation_settled": true, "thickest_mixed_layer_angstrom": 0.0, "contact_atoms": 34, "contact_atoms_over_3.6_angstrom_from_the_semiconductors": 20, "structure_from_the_learned_potential": {"lattice_angstrom": [[-8.019, 0.0, 0.0], [-4.01, -11.341, 0.0], [-4.774, -1.359, 43.228]], "species": ["Bi", "Bi", "Bi", "Bi", "Bi", "Bi", "Bi", "Bi", "Ga", "Ga", "Ga", "Ga", "As", "As", "As", "As", "As", "As", "As", "As", "Ga", "Ga", "Ga", "Ga", "Ga", "Ga", "Ga", "Ga", "As", "As", "As", "As", "Ga", "As", "Ga", "As", "Ga", "As", "Ga", "As", "Ga", "As", "Ga", "As", "Ga", "As", "Ga", "As", "Ga", "As", "Ga", "As", "Ga", "As", "Ga", "As", "Ga", "As", "Ga", "As", "Ga", "As", "Ga", "As", "Ga", "As", "Ga", "As", "Ga", "As", "Ga", "As", "Ga", "As", "Ga", "As", "Ga", "As", "Ga", "As", "Ga", "As", "Ga", "As", "Ga", "As", "Ga", "As", "As", "As", "As", "As", "Ga", "Ga", "Ga", "Ga", "Ga", "Ga", "Ga", "Ga", "As", "As", "As", "As", "As", "As", "Ga", "As", "Ga", "Ga", "As", "Ga", "As", "Ga", "Ga", "Ga", "As", "As", "As", "Ga", "Bi", "Bi", "Bi", "Bi", "Bi", "Bi", "Bi", "Bi", "Bi", "Bi", "Bi", "Bi", "Bi", "Bi", "Bi", "Bi", "Bi", "Bi", "Bi", "Bi", "Bi", "Bi", "Bi", "Bi", "Bi", "Bi"], "cartesian_positions_angstrom": [[-6.01, -9.546, -14.6], [-1.98, -3.871, -14.61], [-10.027, -9.54, -14.598], [-6.037, -3.871, -14.605], [-4.012, -0.418, -14.579], [-4.01, -6.07, -14.573], [-8.016, -0.43, -14.562], [-8.019, -6.116, -14.573], [-1.99, -2.87, -12.038], [-6.009, -8.538, -12.033], [-6.017, -2.87, -12.035], [-10.016, -8.537, -12.03], [-4.004, -1.441, -11.995], [-4.003, -7.093, -11.997], [-8.012, -1.42, -11.97], [-8.012, -7.104, -11.973], [-2.0, -4.258, -10.026], [-6.013, -4.258, -10.024], [-6.012, -9.929, -10.023], [-10.02, -9.929, -10.023], [-4.006, 0.011, -10.017], [-4.006, -5.65, -10.014], [-8.016, 0.02, -9.996], [-8.016, -5.66, -10.001], [-2.005, -2.836, -8.02], [-10.022, -8.505, -8.019], [-6.012, -8.505, -8.019], [-6.01, -2.835, -8.019], [-4.007, -7.09, -8.022], [-4.007, -1.42, -8.021], [-8.017, -1.425, -8.014], [-8.017, -7.093, -8.013], [-8.019, -5.671, -6.015], [-10.024, -9.924, -6.015], [-4.01, -5.671, -6.015], [-6.015, -9.924, -6.015], [-4.01, 0.0, -6.015], [-6.015, -4.253, -6.015], [0.0, 0.0, -6.015], [-2.005, -4.253, -6.015], [-6.015, -2.835, -4.01], [-8.019, -7.088, -4.01], [-2.005, -2.835, -4.01], [-4.01, -7.088, -4.01], [-6.015, -8.506, -4.01], [-4.01, -1.418, -4.01], [-10.024, -8.506, -4.01], [-8.019, -1.418, -4.01], [-4.01, 0.0, -2.005], [-6.015, -4.253, -2.005], [0.0, 0.0, -2.005], [-2.005, -4.253, -2.005], [-4.01, -5.671, -2.005], [-6.015, -9.924, -2.005], [-8.019, -5.671, -2.005], [-10.024, -9.924, -2.005], [-6.015, -8.506, 0.0], [-4.01, -1.418, 0.0], [-10.024, -8.506, 0.0], [-8.019, -1.418, 0.0], [-2.005, -2.835, 0.0], [-4.01, -7.088, 0.0], [-6.015, -2.835, 0.0], [-8.019, -7.088, 0.0], [-4.01, -5.671, 2.005], [-6.015, -9.924, 2.005], [-8.019, -5.671, 2.005], [-10.024, -9.924, 2.005], [0.0, 0.0, 2.005], [-2.005, -4.253, 2.005], [-4.01, 0.0, 2.005], [-6.015, -4.253, 2.005], [-2.005, -2.835, 4.01], [-4.01, -7.088, 4.01], [-6.015, -2.835, 4.01], [-8.019, -7.088, 4.01], [-10.024, -8.506, 4.01], [-8.019, -1.418, 4.01], [-6.015, -8.506, 4.01], [-4.01, -1.418, 4.01], [0.0, 0.0, 6.015], [-2.005, -4.253, 6.015], [-4.01, 0.0, 6.015], [-6.015, -4.253, 6.015], [-8.019, -5.671, 6.015], [-10.024, -9.924, 6.015], [-4.01, -5.671, 6.015], [-6.015, -9.924, 6.015], [-4.012, -7.099, 8.007], [-8.022, -1.418, 8.011], [-8.017, -7.082, 8.033], [-4.012, -1.412, 8.035], [-2.009, -2.826, 8.011], [-10.016, -8.501, 8.013], [-6.018, -8.515, 8.023], [-6.019, -2.835, 8.027], [-4.02, -5.656, 9.983], [-7.995, -0.008, 10.015], [-8.056, -5.671, 10.053], [-3.997, -0.008, 10.061], [-10.008, -9.934, 10.01], [-2.031, -4.236, 10.014], [-6.032, -4.266, 10.036], [-5.996, -9.922, 10.04], [-7.978, -1.473, 11.988], [-3.985, -7.027, 12.001], [-6.02, -8.406, 11.983], [-8.082, -7.1, 12.063], [-1.993, -2.82, 12.014], [-10.112, -8.554, 12.017], [-4.024, -1.385, 12.111], [-5.941, -2.891, 12.07], [-6.17, -9.91, 13.897], [-0.289, -0.153, 14.007], [-7.88, -5.661, 14.052], [-4.213, 0.103, 14.103], [-10.352, -9.919, 14.076], [-1.799, -4.133, 14.069], [-5.772, -4.379, 14.086], [-3.692, -5.786, 14.132], [-1.113, -2.109, 15.943], [-2.98, -7.896, 15.944], [-8.051, -6.824, 16.537], [-6.034, -9.032, 16.478], [-6.06, -3.097, 16.523], [-3.974, -0.87, 16.642], [-8.821, -9.725, 19.391], [-8.792, -5.122, 19.486], [-8.81, -0.623, 19.465], [-4.815, -7.378, 19.511], [-4.804, -2.938, 19.658], [-2.076, -2.832, 21.13], [-6.171, -0.563, 21.085], [-6.183, -9.683, 21.011], [-10.141, -7.42, 21.024], [-6.205, -5.204, 21.156], [-3.539, -0.589, 23.569], [-11.511, -9.704, 23.589], [-7.571, -7.445, 23.585], [-3.502, -5.153, 23.567], [-7.544, -2.894, 23.581], [-8.889, -5.16, 25.178], [-4.859, -2.872, 25.135], [-8.893, -0.618, 25.138], [-8.896, -9.694, 25.224], [-4.874, -7.412, 25.11]]}, "structure_relaxed_in_r2scan": {"lattice_angstrom": [[-8.019, 0.0, 0.0], [-4.01, -11.341, 0.0], [-4.829, -1.388, 43.176]], "species": ["Bi", "Bi", "Bi", "Bi", "Bi", "Bi", "Bi", "Bi", "Ga", "Ga", "Ga", "Ga", "As", "As", "As", "As", "As", "As", "As", "As", "Ga", "Ga", "Ga", "Ga", "Ga", "Ga", "Ga", "Ga", "As", "As", "As", "As", "Ga", "As", "Ga", "As", "Ga", "As", "Ga", "As", "Ga", "As", "Ga", "As", "Ga", "As", "Ga", "As", "Ga", "As", "Ga", "As", "Ga", "As", "Ga", "As", "Ga", "As", "Ga", "As", "Ga", "As", "Ga", "As", "Ga", "As", "Ga", "As", "Ga", "As", "Ga", "As", "Ga", "As", "Ga", "As", "Ga", "As", "Ga", "As", "Ga", "As", "Ga", "As", "Ga", "As", "Ga", "As", "As", "As", "As", "As", "Ga", "Ga", "Ga", "Ga", "Ga", "Ga", "Ga", "Ga", "As", "As", "As", "As", "As", "As", "Ga", "As", "Ga", "Ga", "As", "Ga", "As", "Ga", "Ga", "Ga", "As", "As", "As", "Ga", "Bi", "Bi", "Bi", "Bi", "Bi", "Bi", "Bi", "Bi", "Bi", "Bi", "Bi", "Bi", "Bi", "Bi", "Bi", "Bi", "Bi", "Bi", "Bi", "Bi", "Bi", "Bi", "Bi", "Bi", "Bi", "Bi"], "cartesian_positions_angstrom": [[-6.028, -9.566, -14.616], [-1.959, -3.898, -14.63], [-10.016, -9.556, -14.617], [-6.062, -3.889, -14.613], [-4.018, -0.423, -14.559], [-4.016, -6.041, -14.558], [-8.015, -0.4, -14.526], [-8.014, -6.131, -14.533], [-1.995, -2.878, -12.061], [-6.011, -8.547, -12.052], [-6.019, -2.88, -12.051], [-10.022, -8.543, -12.052], [-4.008, -1.451, -11.986], [-4.008, -7.101, -11.996], [-8.017, -1.434, -11.959], [-8.017, -7.119, -11.946], [-2.002, -4.252, -10.028], [-6.014, -4.253, -10.022], [-6.011, -9.924, -10.024], [-10.024, -9.924, -10.026], [-4.008, 0.014, -10.021], [-4.008, -5.652, -10.018], [-8.018, 0.018, -9.996], [-8.018, -5.654, -9.996], [-2.006, -2.834, -8.023], [-10.023, -8.505, -8.022], [-6.013, -8.504, -8.022], [-6.01, -2.832, -8.021], [-4.008, -7.089, -8.024], [-4.008, -1.415, -8.023], [-8.018, -1.423, -8.013], [-8.018, -7.092, -8.011], [-8.019, -5.671, -6.015], [-10.024, -9.924, -6.015], [-4.01, -5.671, -6.015], [-6.015, -9.924, -6.015], [-4.01, 0.0, -6.015], [-6.015, -4.253, -6.015], [0.0, 0.0, -6.015], [-2.005, -4.253, -6.015], [-6.015, -2.835, -4.01], [-8.019, -7.088, -4.01], [-2.005, -2.835, -4.01], [-4.01, -7.088, -4.01], [-6.015, -8.506, -4.01], [-4.01, -1.418, -4.01], [-10.024, -8.506, -4.01], [-8.019, -1.418, -4.01], [-4.01, 0.0, -2.005], [-6.015, -4.253, -2.005], [0.0, 0.0, -2.005], [-2.005, -4.253, -2.005], [-4.01, -5.671, -2.005], [-6.015, -9.924, -2.005], [-8.019, -5.671, -2.005], [-10.024, -9.924, -2.005], [-6.015, -8.506, 0.0], [-4.01, -1.418, 0.0], [-10.024, -8.506, 0.0], [-8.019, -1.418, 0.0], [-2.005, -2.835, 0.0], [-4.01, -7.088, 0.0], [-6.015, -2.835, 0.0], [-8.019, -7.088, 0.0], [-4.01, -5.671, 2.005], [-6.015, -9.924, 2.005], [-8.019, -5.671, 2.005], [-10.024, -9.924, 2.005], [0.0, 0.0, 2.005], [-2.005, -4.253, 2.005], [-4.01, 0.0, 2.005], [-6.015, -4.253, 2.005], [-2.005, -2.835, 4.01], [-4.01, -7.088, 4.01], [-6.015, -2.835, 4.01], [-8.019, -7.088, 4.01], [-10.024, -8.506, 4.01], [-8.019, -1.418, 4.01], [-6.015, -8.506, 4.01], [-4.01, -1.418, 4.01], [0.0, 0.0, 6.015], [-2.005, -4.253, 6.015], [-4.01, 0.0, 6.015], [-6.015, -4.253, 6.015], [-8.019, -5.671, 6.015], [-10.024, -9.924, 6.015], [-4.01, -5.671, 6.015], [-6.015, -9.924, 6.015], [-4.011, -7.096, 8.009], [-8.021, -1.417, 8.008], [-8.017, -7.081, 8.029], [-4.011, -1.409, 8.035], [-2.009, -2.824, 8.008], [-10.017, -8.499, 8.012], [-6.017, -8.513, 8.025], [-6.017, -2.835, 8.028], [-4.011, -5.649, 9.986], [-8.001, -0.005, 10.012], [-8.05, -5.67, 10.049], [-3.998, -0.0, 10.061], [-10.013, -9.932, 10.005], [-2.022, -4.23, 10.01], [-6.027, -4.265, 10.035], [-5.996, -9.914, 10.046], [-7.976, -1.466, 11.984], [-3.973, -7.008, 12.012], [-6.002, -8.393, 11.994], [-8.078, -7.1, 12.054], [-1.997, -2.816, 12.014], [-10.105, -8.551, 12.015], [-4.023, -1.378, 12.103], [-5.943, -2.883, 12.071], [-6.126, -9.915, 13.9], [-0.244, -0.157, 14.023], [-7.894, -5.664, 14.047], [-4.172, 0.09, 14.122], [-10.31, -9.912, 14.075], [-1.815, -4.138, 14.066], [-5.791, -4.38, 14.068], [-3.713, -5.814, 14.181], [-1.056, -2.133, 15.925], [-2.949, -7.942, 15.976], [-8.05, -6.808, 16.549], [-6.126, -9.175, 16.524], [-6.112, -3.167, 16.535], [-3.882, -0.877, 16.679], [-8.858, -9.69, 19.319], [-8.851, -5.085, 19.492], [-8.821, -0.614, 19.413], [-4.833, -7.324, 19.451], [-4.827, -2.931, 19.631], [-2.119, -2.801, 21.144], [-6.191, -0.538, 21.046], [-6.192, -9.66, 20.945], [-10.172, -7.417, 21.022], [-6.241, -5.191, 21.162], [-3.533, -0.585, 23.587], [-11.507, -9.692, 23.589], [-7.567, -7.445, 23.6], [-3.482, -5.149, 23.541], [-7.534, -2.884, 23.586], [-8.867, -5.159, 25.207], [-4.847, -2.888, 25.149], [-8.885, -0.605, 25.176], [-8.893, -9.699, 25.266], [-4.869, -7.392, 25.121]]}}, {"contact_face": "(10-11)", "contact_strains_percent": [0.5, -4.2], "area_angstrom2": 113.7, "formula": "As69Bi42Ga70", "electron_barrier_eV": 0.71, "hole_barrier_eV": 0.51, "interface_energy_J_per_m2": 0.65, "k_mesh": [4, 2, 1], "largest_force_eV_per_angstrom": 0.03, "relaxation_settled": true, "thickest_mixed_layer_angstrom": 0.0, "contact_atoms": 42, "contact_atoms_over_3.6_angstrom_from_the_semiconductors": 24, "structure_from_the_learned_potential": {"lattice_angstrom": [[-8.019, 5.671, 0.0], [-4.01, -11.341, 0.0], [0.696, -0.288, 43.31]], "species": ["Bi", "Bi", "Bi", "Bi", "Bi", "Bi", "Bi", "Bi", "Ga", "As", "As", "As", "Ga", "Ga", "Ga", "As", "Ga", "As", "Ga", "Ga", "As", "As", "As", "Ga", "Ga", "Ga", "As", "As", "As", "As", "As", "As", "As", "Ga", "Ga", "Ga", "Ga", "Ga", "Ga", "Ga", "Ga", "Ga", "Ga", "As", "As", "As", "As", "As", "Ga", "As", "Ga", "As", "Ga", "As", "Ga", "As", "Ga", "As", "Ga", "As", "Ga", "As", "Ga", "As", "Ga", "As", "Ga", "As", "Ga", "As", "Ga", "As", "Ga", "As", "Ga", "As", "Ga", "As", "Ga", "As", "Ga", "As", "Ga", "As", "Ga", "As", "Ga", "As", "Ga", "As", "Ga", "As", "Ga", "As", "Ga", "As", "Ga", "As", "Ga", "As", "Ga", "As", "Ga", "As", "Ga", "As", "Ga", "As", "Ga", "As", "Ga", "As", "Ga", "As", "Ga", "As", "Ga", "As", "As", "As", "As", "As", "As", "Ga", "Ga", "Ga", "Ga", "Ga", "Ga", "Ga", "Ga", "Ga", "Ga", "As", "As", "As", "As", "As", "As", "As", "As", "As", "Ga", "Ga", "Ga", "Ga", "Bi", "Ga", "Bi", "Bi", "Bi", "Bi", "Bi", "Bi", "Bi", "Bi", "Bi", "Bi", "Bi", "Bi", "Bi", "Bi", "Bi", "Bi", "Bi", "Bi", "Bi", "Bi", "Bi", "Bi", "Bi", "Bi", "Bi", "Bi", "Bi", "Bi", "Bi", "Bi", "Bi", "Bi", "Bi"], "cartesian_positions_angstrom": [[-8.187, -1.115, -16.659], [-1.821, -3.176, -16.574], [-3.927, -1.019, -16.629], [-7.727, 4.689, -16.509], [-6.019, -3.222, -16.621], [-10.292, -3.327, -16.466], [-5.041, 3.423, -15.927], [-5.051, -7.786, -15.956], [-8.017, 0.043, -14.159], [-5.945, 1.536, -14.053], [-2.115, -4.354, -14.082], [-5.898, -9.756, -14.046], [-3.936, 0.105, -14.122], [-4.165, -5.861, -14.074], [-8.166, -5.894, -14.044], [-6.138, -4.391, -14.074], [-8.017, 5.703, -13.976], [-10.004, -4.28, -13.903], [-6.031, -2.853, -12.12], [-2.05, -2.859, -12.086], [-4.013, -1.396, -12.134], [-7.973, -1.355, -12.102], [-8.037, 4.203, -12.052], [-9.986, -2.761, -11.996], [-5.997, 2.826, -11.97], [-5.985, -8.508, -11.95], [-4.002, -7.08, -11.957], [-8.006, -7.12, -11.939], [-2.002, -4.244, -10.047], [-6.008, -4.217, -10.052], [-10.019, -4.247, -10.032], [-6.01, 1.394, -10.0], [-2.006, 1.377, -10.002], [-8.016, 5.646, -10.045], [-4.014, -0.037, -10.057], [-8.017, 0.002, -10.041], [-8.003, -5.644, -9.998], [-4.01, -5.64, -9.993], [-1.996, -2.834, -8.027], [-10.03, -2.837, -8.02], [-6.015, -8.511, -8.016], [-6.016, -2.829, -8.025], [-6.005, 2.836, -8.012], [-8.027, -1.417, -8.03], [-4.006, -1.424, -8.028], [-8.008, 4.25, -8.022], [-8.012, -7.084, -8.012], [-4.013, -7.087, -8.013], [-4.01, 0.0, -6.015], [-6.015, -4.253, -6.015], [-8.019, -5.671, -6.015], [-6.015, 1.418, -6.015], [-4.01, -11.341, -6.015], [-2.005, -4.253, -6.015], [-4.01, -5.671, -6.015], [-2.005, 1.418, -6.015], [-8.019, 0.0, -6.015], [-10.024, -4.253, -6.015], [-6.015, -8.506, -4.01], [-4.01, -1.418, -4.01], [-6.015, -2.835, -4.01], [-8.019, -7.088, -4.01], [-10.024, -2.835, -4.01], [-8.019, 4.253, -4.01], [-2.005, -2.835, -4.01], [-4.01, -7.088, -4.01], [-6.015, 2.835, -4.01], [-8.019, -1.418, -4.01], [-4.01, -5.671, -2.005], [-2.005, 1.418, -2.005], [-4.01, 0.0, -2.005], [-6.015, -4.253, -2.005], [-8.019, 0.0, -2.005], [-10.024, -4.253, -2.005], [0.0, 0.0, -2.005], [-2.005, -4.253, -2.005], [-8.019, -5.671, -2.005], [-6.015, 1.418, -2.005], [-2.005, -2.835, 0.0], [-4.01, -7.088, 0.0], [-6.015, -8.506, 0.0], [-4.01, -1.418, 0.0], [-6.015, 2.835, 0.0], [-8.019, -1.418, 0.0], [-10.024, -2.835, 0.0], [-8.019, 4.253, 0.0], [-6.015, -2.835, 0.0], [-8.019, -7.088, 0.0], [0.0, 0.0, 2.005], [-2.005, -4.253, 2.005], [-4.01, -5.671, 2.005], [-6.015, -9.924, 2.005], [-8.019, -5.671, 2.005], [-6.015, 1.418, 2.005], [-8.019, 0.0, 2.005], [-10.024, -4.253, 2.005], [-4.01, 0.0, 2.005], [-6.015, -4.253, 2.005], [-10.024, -2.835, 4.01], [-8.019, 4.253, 4.01], [-2.005, -2.835, 4.01], [-4.01, -7.088, 4.01], [-6.015, -2.835, 4.01], [-8.019, -7.088, 4.01], [-6.015, 2.835, 4.01], [-8.019, -1.418, 4.01], [-6.015, -8.506, 4.01], [-4.01, -1.418, 4.01], [-8.019, 0.0, 6.015], [-10.024, -4.253, 6.015], [0.0, 0.0, 6.015], [-2.005, -4.253, 6.015], [-4.01, 0.0, 6.015], [-6.015, -4.253, 6.015], [-8.019, -5.671, 6.015], [-6.015, 1.418, 6.015], [-4.01, -5.671, 6.015], [-2.005, 1.418, 6.015], [-8.016, -7.097, 8.004], [-8.016, -1.443, 8.005], [-4.018, -7.087, 8.027], [-4.004, -1.408, 8.03], [-8.034, 4.252, 8.03], [-10.04, -2.825, 7.994], [-6.023, 2.845, 8.016], [-2.016, -2.841, 8.024], [-6.012, -8.507, 8.029], [-5.994, -2.848, 8.036], [-8.025, -5.631, 9.949], [-8.032, 0.005, 9.971], [-4.005, 0.027, 10.024], [-8.042, 5.674, 10.033], [-3.999, -5.705, 10.056], [-10.041, -4.26, 9.966], [-6.027, 1.396, 10.002], [-2.02, -4.277, 10.025], [-5.996, -4.265, 10.06], [-2.014, 1.45, 10.084], [-7.983, -1.382, 11.973], [-4.008, -1.422, 11.991], [-8.098, 4.185, 12.006], [-3.871, -7.163, 12.079], [-9.854, -2.93, 12.003], [-2.07, -2.917, 12.052], [-6.173, 2.685, 12.051], [-6.011, -2.831, 12.06], [-8.058, -7.009, 12.248], [-5.801, -8.651, 12.211], [-9.11, -4.752, 14.029], [-3.956, -0.47, 14.587], [-8.163, -0.466, 14.615], [-4.226, -6.086, 14.632], [-6.076, 1.682, 14.62], [-7.804, 5.061, 14.632], [-2.147, -3.88, 14.645], [-6.161, -3.764, 14.647], [-5.787, -9.7, 14.743], [-4.543, -7.764, 17.967], [-8.569, -4.945, 17.938], [-4.531, 1.644, 17.979], [-4.54, -3.054, 17.939], [-0.515, -1.175, 17.999], [-8.54, -0.248, 18.051], [-7.178, -2.732, 19.498], [-3.207, -5.498, 19.516], [-3.171, -10.231, 19.501], [-7.157, 2.029, 19.522], [-7.19, -7.407, 19.489], [-3.17, -0.803, 19.51], [-6.066, -9.576, 22.084], [-10.059, -6.791, 22.052], [-6.025, -0.107, 21.996], [-6.006, -4.956, 21.966], [-1.976, -2.968, 22.016], [-10.033, -2.068, 22.028], [-8.646, -4.534, 23.518], [-4.646, -7.339, 23.6], [-0.662, -0.71, 23.612], [-8.652, 0.206, 23.554], [-4.694, 2.11, 23.62], [-4.681, -2.641, 23.413]]}, "structure_relaxed_in_r2scan": {"lattice_angstrom": [[-8.019, 5.671, 0.0], [-4.01, -11.341, 0.0], [0.762, -0.306, 43.292]], "species": ["Bi", "Bi", "Bi", "Bi", "Bi", "Bi", "Bi", "Bi", "Ga", "As", "As", "As", "Ga", "Ga", "Ga", "As", "Ga", "As", "Ga", "Ga", "As", "As", "As", "Ga", "Ga", "Ga", "As", "As", "As", "As", "As", "As", "As", "Ga", "Ga", "Ga", "Ga", "Ga", "Ga", "Ga", "Ga", "Ga", "Ga", "As", "As", "As", "As", "As", "Ga", "As", "Ga", "As", "Ga", "As", "Ga", "As", "Ga", "As", "Ga", "As", "Ga", "As", "Ga", "As", "Ga", "As", "Ga", "As", "Ga", "As", "Ga", "As", "Ga", "As", "Ga", "As", "Ga", "As", "Ga", "As", "Ga", "As", "Ga", "As", "Ga", "As", "Ga", "As", "Ga", "As", "Ga", "As", "Ga", "As", "Ga", "As", "Ga", "As", "Ga", "As", "Ga", "As", "Ga", "As", "Ga", "As", "Ga", "As", "Ga", "As", "Ga", "As", "Ga", "As", "Ga", "As", "Ga", "As", "As", "As", "As", "As", "As", "Ga", "Ga", "Ga", "Ga", "Ga", "Ga", "Ga", "Ga", "Ga", "Ga", "As", "As", "As", "As", "As", "As", "As", "As", "As", "Ga", "Ga", "Ga", "Ga", "Bi", "Ga", "Bi", "Bi", "Bi", "Bi", "Bi", "Bi", "Bi", "Bi", "Bi", "Bi", "Bi", "Bi", "Bi", "Bi", "Bi", "Bi", "Bi", "Bi", "Bi", "Bi", "Bi", "Bi", "Bi", "Bi", "Bi", "Bi", "Bi", "Bi", "Bi", "Bi", "Bi", "Bi", "Bi"], "cartesian_positions_angstrom": [[-8.158, -1.138, -16.673], [-1.831, -3.202, -16.564], [-3.946, -1.033, -16.652], [-7.722, 4.661, -16.517], [-6.007, -3.277, -16.6], [-10.288, -3.34, -16.439], [-5.016, 3.383, -15.915], [-5.068, -7.813, -15.937], [-8.018, 0.028, -14.168], [-5.946, 1.524, -14.045], [-2.108, -4.358, -14.065], [-5.906, -9.766, -14.038], [-3.946, 0.082, -14.134], [-4.158, -5.862, -14.084], [-8.16, -5.902, -14.066], [-6.133, -4.389, -14.043], [-8.018, 5.686, -13.981], [-10.007, -4.285, -13.887], [-6.033, -2.838, -12.11], [-2.047, -2.858, -12.08], [-4.007, -1.393, -12.124], [-7.976, -1.346, -12.093], [-8.036, 4.203, -12.035], [-9.99, -2.75, -11.991], [-5.994, 2.825, -11.972], [-5.987, -8.501, -11.951], [-4.005, -7.068, -11.956], [-8.007, -7.108, -11.938], [-2.005, -4.24, -10.04], [-6.011, -4.21, -10.047], [-10.023, -4.242, -10.028], [-6.009, 1.4, -9.994], [-2.007, 1.383, -10.0], [-8.017, 5.651, -10.042], [-4.015, -0.033, -10.055], [-8.017, 0.01, -10.04], [-8.008, -5.638, -9.999], [-4.013, -5.632, -9.991], [-1.995, -2.832, -8.025], [-10.031, -2.835, -8.018], [-6.016, -8.51, -8.015], [-6.017, -2.826, -8.021], [-6.002, 2.839, -8.01], [-8.028, -1.414, -8.03], [-4.006, -1.421, -8.025], [-8.008, 4.254, -8.019], [-8.012, -7.081, -8.011], [-4.016, -7.085, -8.012], [-4.01, 0.0, -6.015], [-6.015, -4.253, -6.015], [-8.019, -5.671, -6.015], [-6.015, 1.418, -6.015], [-4.01, -11.341, -6.015], [-2.005, -4.253, -6.015], [-4.01, -5.671, -6.015], [-2.005, 1.418, -6.015], [-8.019, 0.0, -6.015], [-10.024, -4.253, -6.015], [-6.015, -8.506, -4.01], [-4.01, -1.418, -4.01], [-6.015, -2.835, -4.01], [-8.019, -7.088, -4.01], [-10.024, -2.835, -4.01], [-8.019, 4.253, -4.01], [-2.005, -2.835, -4.01], [-4.01, -7.088, -4.01], [-6.015, 2.835, -4.01], [-8.019, -1.418, -4.01], [-4.01, -5.671, -2.005], [-2.005, 1.418, -2.005], [-4.01, 0.0, -2.005], [-6.015, -4.253, -2.005], [-8.019, 0.0, -2.005], [-10.024, -4.253, -2.005], [0.0, 0.0, -2.005], [-2.005, -4.253, -2.005], [-8.019, -5.671, -2.005], [-6.015, 1.418, -2.005], [-2.005, -2.835, 0.0], [-4.01, -7.088, 0.0], [-6.015, -8.506, 0.0], [-4.01, -1.418, 0.0], [-6.015, 2.835, 0.0], [-8.019, -1.418, 0.0], [-10.024, -2.835, 0.0], [-8.019, 4.253, 0.0], [-6.015, -2.835, 0.0], [-8.019, -7.088, 0.0], [0.0, 0.0, 2.005], [-2.005, -4.253, 2.005], [-4.01, -5.671, 2.005], [-6.015, -9.924, 2.005], [-8.019, -5.671, 2.005], [-6.015, 1.418, 2.005], [-8.019, 0.0, 2.005], [-10.024, -4.253, 2.005], [-4.01, 0.0, 2.005], [-6.015, -4.253, 2.005], [-10.024, -2.835, 4.01], [-8.019, 4.253, 4.01], [-2.005, -2.835, 4.01], [-4.01, -7.088, 4.01], [-6.015, -2.835, 4.01], [-8.019, -7.088, 4.01], [-6.015, 2.835, 4.01], [-8.019, -1.418, 4.01], [-6.015, -8.506, 4.01], [-4.01, -1.418, 4.01], [-8.019, 0.0, 6.015], [-10.024, -4.253, 6.015], [0.0, 0.0, 6.015], [-2.005, -4.253, 6.015], [-4.01, 0.0, 6.015], [-6.015, -4.253, 6.015], [-8.019, -5.671, 6.015], [-6.015, 1.418, 6.015], [-4.01, -5.671, 6.015], [-2.005, 1.418, 6.015], [-8.017, -7.094, 8.0], [-8.014, -1.441, 8.001], [-4.017, -7.085, 8.024], [-4.001, -1.403, 8.027], [-8.036, 4.255, 8.025], [-10.037, -2.823, 8.0], [-6.022, 2.85, 8.016], [-2.015, -2.838, 8.027], [-6.01, -8.504, 8.034], [-5.988, -2.844, 8.037], [-8.029, -5.63, 9.953], [-8.034, 0.013, 9.966], [-4.001, 0.037, 10.022], [-8.039, 5.68, 10.031], [-4.003, -5.704, 10.054], [-10.043, -4.249, 9.977], [-6.025, 1.401, 9.99], [-2.023, -4.271, 10.025], [-5.994, -4.262, 10.049], [-2.014, 1.46, 10.084], [-7.995, -1.409, 11.931], [-4.003, -1.422, 11.978], [-8.095, 4.172, 11.978], [-3.878, -7.161, 12.07], [-9.87, -2.963, 12.056], [-2.065, -2.928, 12.077], [-6.167, 2.675, 12.061], [-6.005, -2.828, 12.058], [-8.06, -6.995, 12.269], [-5.803, -8.652, 12.232], [-9.125, -4.786, 14.104], [-3.982, -0.492, 14.572], [-8.165, -0.537, 14.572], [-4.239, -6.049, 14.606], [-6.118, 1.648, 14.616], [-7.849, 4.992, 14.612], [-2.105, -3.891, 14.685], [-6.173, -3.727, 14.664], [-5.793, -9.735, 14.762], [-4.521, -7.764, 17.929], [-8.577, -4.94, 17.9], [-4.508, 1.666, 17.928], [-4.524, -3.053, 17.9], [-0.519, -1.152, 17.991], [-8.535, -0.22, 18.017], [-7.174, -2.734, 19.478], [-3.19, -5.518, 19.513], [-3.159, -10.239, 19.523], [-7.139, 2.03, 19.516], [-7.18, -7.407, 19.484], [-3.183, -0.81, 19.514], [-6.067, -9.559, 22.059], [-10.061, -6.785, 22.037], [-6.024, -0.095, 21.958], [-5.992, -4.96, 21.913], [-1.979, -2.95, 22.0], [-10.042, -2.061, 22.002], [-8.612, -4.55, 23.514], [-4.645, -7.347, 23.61], [-0.675, -0.698, 23.621], [-8.66, 0.189, 23.552], [-4.704, 2.103, 23.623], [-4.692, -2.64, 23.408]]}}, {"contact_face": "(01-12)", "contact_strains_percent": [6.8, -4.1], "area_angstrom2": 91.0, "formula": "As60Bi40Ga60", "electron_barrier_eV": 0.68, "hole_barrier_eV": 0.55, "interface_energy_J_per_m2": 0.65, "k_mesh": [4, 2, 1], "largest_force_eV_per_angstrom": 0.069, "relaxation_settled": true, "thickest_mixed_layer_angstrom": 0.0, "contact_atoms": 40, "contact_atoms_over_3.6_angstrom_from_the_semiconductors": 24, "structure_from_the_learned_potential": {"lattice_angstrom": [[4.01, 5.671, 0.0], [-12.029, 5.671, 0.0], [-4.052, 0.032, 46.568]], "species": ["Bi", "Bi", "Bi", "Bi", "Bi", "Bi", "Bi", "Bi", "As", "As", "As", "As", "Ga", "Ga", "Ga", "Ga", "Ga", "Ga", "Ga", "Ga", "As", "As", "As", "As", "As", "As", "As", "As", "Ga", "Ga", "Ga", "Ga", "Ga", "Ga", "Ga", "Ga", "As", "As", "As", "As", "Ga", "As", "Ga", "As", "Ga", "As", "Ga", "As", "Ga", "As", "Ga", "As", "Ga", "As", "Ga", "As", "Ga", "As", "Ga", "As", "Ga", "As", "Ga", "As", "Ga", "As", "Ga", "As", "Ga", "As", "Ga", "As", "Ga", "As", "Ga", "As", "Ga", "As", "Ga", "As", "Ga", "As", "Ga", "As", "Ga", "As", "Ga", "As", "Ga", "As", "Ga", "As", "Ga", "As", "Ga", "As", "As", "As", "As", "As", "Ga", "Ga", "Ga", "Ga", "Ga", "Ga", "Ga", "Ga", "As", "As", "As", "As", "As", "As", "As", "As", "Ga", "Ga", "Ga", "Ga", "Ga", "Ga", "Ga", "Ga", "As", "As", "As", "As", "Bi", "Bi", "Bi", "Bi", "Bi", "Bi", "Bi", "Bi", "Bi", "Bi", "Bi", "Bi", "Bi", "Bi", "Bi", "Bi", "Bi", "Bi", "Bi", "Bi", "Bi", "Bi", "Bi", "Bi", "Bi", "Bi", "Bi", "Bi", "Bi", "Bi", "Bi", "Bi"], "cartesian_positions_angstrom": [[0.13, 5.185, -16.734], [1.31, 1.351, -16.935], [-4.45, 4.423, -16.621], [-5.901, 8.174, -16.575], [-7.361, 5.468, -16.826], [-1.999, 7.439, -16.743], [-1.535, 2.615, -16.711], [3.748, 4.415, -16.483], [-10.074, 7.084, -14.094], [-5.958, 7.157, -13.945], [-1.931, 1.507, -14.036], [-2.057, 6.972, -13.988], [-8.0, 5.811, -14.017], [0.072, 5.759, -13.996], [-0.016, -0.037, -13.934], [-4.078, 5.567, -14.011], [-1.967, 2.865, -12.022], [-5.98, 8.572, -11.973], [-10.034, 8.484, -12.049], [-2.04, 8.491, -12.04], [-7.996, 4.297, -12.077], [-4.028, 4.19, -12.012], [-8.034, 9.88, -11.981], [0.04, 4.27, -12.051], [-1.99, 1.433, -10.024], [-5.994, 7.099, -10.014], [-2.016, 7.067, -10.038], [-10.033, 7.07, -10.037], [0.019, 5.682, -10.035], [-8.004, 5.69, -10.04], [-8.029, 11.328, -10.003], [-4.017, 5.647, -10.023], [-1.999, 2.841, -8.015], [-6.005, 8.512, -8.009], [-10.027, 8.499, -8.027], [-2.009, 8.496, -8.028], [0.005, 4.259, -8.028], [-8.012, 4.261, -8.034], [-4.014, 4.242, -8.016], [-8.02, 9.912, -8.006], [-8.019, 5.671, -6.015], [-6.015, 7.088, -6.015], [-4.01, 5.671, -6.015], [-2.005, 7.088, -6.015], [0.0, 0.0, -6.015], [-10.024, 7.088, -6.015], [0.0, 5.671, -6.015], [-2.005, 1.418, -6.015], [-6.015, 8.506, -4.01], [-8.019, 4.253, -4.01], [-6.015, 2.835, -4.01], [-4.01, 4.253, -4.01], [2.005, 2.835, -4.01], [-8.019, 9.924, -4.01], [-2.005, 2.835, -4.01], [0.0, 4.253, -4.01], [-8.019, 5.671, -2.005], [-6.015, 7.088, -2.005], [-4.01, 5.671, -2.005], [-2.005, 7.088, -2.005], [-12.029, 5.671, -2.005], [-10.024, 7.088, -2.005], [0.0, 5.671, -2.005], [-2.005, 1.418, -2.005], [-6.015, 8.506, 0.0], [-8.019, 4.253, 0.0], [-6.015, 2.835, 0.0], [-4.01, 4.253, 0.0], [2.005, 2.835, 0.0], [-8.019, 9.924, 0.0], [-2.005, 2.835, 0.0], [0.0, 4.253, 0.0], [-8.019, 5.671, 2.005], [-6.015, 7.088, 2.005], [-4.01, 5.671, 2.005], [-2.005, 7.088, 2.005], [0.0, 0.0, 2.005], [-10.024, 7.088, 2.005], [0.0, 5.671, 2.005], [-2.005, 1.418, 2.005], [-6.015, 8.506, 4.01], [-8.019, 4.253, 4.01], [-6.015, 2.835, 4.01], [-4.01, 4.253, 4.01], [-10.024, 8.506, 4.01], [-8.019, 9.924, 4.01], [-2.005, 2.835, 4.01], [0.0, 4.253, 4.01], [-8.019, 5.671, 6.015], [-6.015, 7.088, 6.015], [-4.01, 5.671, 6.015], [-2.005, 7.088, 6.015], [0.0, 0.0, 6.015], [-10.024, 7.088, 6.015], [0.0, 5.671, 6.015], [-2.005, 1.418, 6.015], [-0.004, 4.244, 8.01], [-8.014, 9.933, 8.035], [-4.008, 4.26, 8.03], [-8.027, 4.242, 8.017], [-2.011, 2.83, 8.026], [-10.018, 8.513, 8.009], [-6.023, 8.496, 8.028], [-2.003, 8.511, 8.016], [-8.011, 11.363, 10.04], [-0.016, 5.661, 10.004], [-3.997, 5.682, 10.038], [-8.034, 5.648, 10.024], [-2.019, 1.403, 10.038], [-6.032, 7.067, 10.039], [-10.01, 7.101, 10.013], [-1.996, 7.104, 10.026], [-0.026, 4.21, 11.981], [-8.009, 9.972, 12.075], [-3.982, 4.269, 12.053], [-8.05, 4.188, 12.013], [-9.999, 8.576, 11.97], [-6.066, 8.494, 12.038], [-2.027, 2.812, 12.054], [-1.978, 8.536, 12.025], [-0.023, 5.635, 13.933], [0.01, 0.133, 14.027], [-3.955, 5.755, 13.999], [-8.101, 5.577, 14.003], [-2.061, 1.413, 14.097], [-6.078, 6.976, 13.986], [-9.985, 7.159, 13.937], [-1.946, 7.168, 14.034], [2.082, 2.471, 16.572], [-8.494, 4.415, 16.618], [-2.73, 1.33, 16.945], [-3.905, 5.173, 16.734], [-6.036, 7.426, 16.747], [-0.29, 4.395, 16.47], [-5.568, 2.606, 16.696], [0.609, -0.241, 16.81], [-2.258, 1.522, 20.129], [-3.275, 5.73, 20.102], [-8.255, 4.373, 20.033], [2.719, 2.888, 20.071], [-5.768, 2.658, 20.068], [-6.766, 6.978, 20.092], [0.243, -0.187, 20.108], [-0.733, 4.119, 20.054], [-0.312, 4.308, 23.279], [-5.32, 2.917, 23.28], [-6.3, 7.168, 23.283], [0.733, 0.072, 23.282], [-3.738, 5.517, 23.285], [-8.75, 4.112, 23.277], [2.272, 2.69, 23.284], [-2.779, 1.257, 23.289], [-2.272, 1.526, 26.44], [-3.288, 5.728, 26.47], [-8.275, 4.368, 26.5], [2.707, 2.884, 26.51], [-1.776, 8.328, 26.505], [-6.778, 6.972, 26.469], [4.234, 5.482, 26.49], [-0.742, 4.122, 26.506]]}, "structure_relaxed_in_r2scan": {"lattice_angstrom": [[4.01, 5.671, 0.0], [-12.029, 5.671, 0.0], [-4.016, -0.015, 46.736]], "species": ["Bi", "Bi", "Bi", "Bi", "Bi", "Bi", "Bi", "Bi", "As", "As", "As", "As", "Ga", "Ga", "Ga", "Ga", "Ga", "Ga", "Ga", "Ga", "As", "As", "As", "As", "As", "As", "As", "As", "Ga", "Ga", "Ga", "Ga", "Ga", "Ga", "Ga", "Ga", "As", "As", "As", "As", "Ga", "As", "Ga", "As", "Ga", "As", "Ga", "As", "Ga", "As", "Ga", "As", "Ga", "As", "Ga", "As", "Ga", "As", "Ga", "As", "Ga", "As", "Ga", "As", "Ga", "As", "Ga", "As", "Ga", "As", "Ga", "As", "Ga", "As", "Ga", "As", "Ga", "As", "Ga", "As", "Ga", "As", "Ga", "As", "Ga", "As", "Ga", "As", "Ga", "As", "Ga", "As", "Ga", "As", "Ga", "As", "As", "As", "As", "As", "Ga", "Ga", "Ga", "Ga", "Ga", "Ga", "Ga", "Ga", "As", "As", "As", "As", "As", "As", "As", "As", "Ga", "Ga", "Ga", "Ga", "Ga", "Ga", "Ga", "Ga", "As", "As", "As", "As", "Bi", "Bi", "Bi", "Bi", "Bi", "Bi", "Bi", "Bi", "Bi", "Bi", "Bi", "Bi", "Bi", "Bi", "Bi", "Bi", "Bi", "Bi", "Bi", "Bi", "Bi", "Bi", "Bi", "Bi", "Bi", "Bi", "Bi", "Bi", "Bi", "Bi", "Bi", "Bi"], "cartesian_positions_angstrom": [[0.042, 5.168, -16.759], [1.361, 1.499, -16.866], [-4.502, 4.478, -16.618], [-5.861, 8.173, -16.54], [-7.408, 5.433, -16.818], [-2.079, 7.433, -16.683], [-1.559, 2.496, -16.688], [3.84, 4.477, -16.546], [-10.082, 7.042, -14.036], [-5.946, 7.17, -13.911], [-1.925, 1.482, -13.999], [-2.06, 6.943, -13.939], [-7.976, 5.806, -14.06], [0.072, 5.747, -14.025], [-0.022, -0.086, -13.948], [-4.089, 5.547, -14.007], [-1.957, 2.882, -12.016], [-5.96, 8.577, -11.949], [-10.032, 8.477, -12.036], [-2.052, 8.5, -12.036], [-7.991, 4.323, -12.07], [-4.03, 4.184, -11.991], [-8.031, 9.868, -11.96], [0.051, 4.276, -12.044], [-1.984, 1.44, -10.026], [-5.985, 7.103, -10.0], [-2.015, 7.07, -10.038], [-10.03, 7.069, -10.029], [0.021, 5.69, -10.043], [-7.998, 5.696, -10.037], [-8.032, 11.331, -10.001], [-4.014, 5.646, -10.019], [-1.997, 2.841, -8.015], [-6.002, 8.514, -8.004], [-10.027, 8.499, -8.026], [-2.01, 8.493, -8.028], [0.008, 4.266, -8.031], [-8.009, 4.265, -8.03], [-4.011, 4.243, -8.011], [-8.019, 9.916, -8.004], [-8.019, 5.671, -6.015], [-6.015, 7.088, -6.015], [-4.01, 5.671, -6.015], [-2.005, 7.088, -6.015], [0.0, 0.0, -6.015], [-10.024, 7.088, -6.015], [0.0, 5.671, -6.015], [-2.005, 1.418, -6.015], [-6.015, 8.506, -4.01], [-8.019, 4.253, -4.01], [-6.015, 2.835, -4.01], [-4.01, 4.253, -4.01], [2.005, 2.835, -4.01], [-8.019, 9.924, -4.01], [-2.005, 2.835, -4.01], [0.0, 4.253, -4.01], [-8.019, 5.671, -2.005], [-6.015, 7.088, -2.005], [-4.01, 5.671, -2.005], [-2.005, 7.088, -2.005], [-12.029, 5.671, -2.005], [-10.024, 7.088, -2.005], [0.0, 5.671, -2.005], [-2.005, 1.418, -2.005], [-6.015, 8.506, 0.0], [-8.019, 4.253, 0.0], [-6.015, 2.835, 0.0], [-4.01, 4.253, 0.0], [2.005, 2.835, 0.0], [-8.019, 9.924, 0.0], [-2.005, 2.835, 0.0], [0.0, 4.253, 0.0], [-8.019, 5.671, 2.005], [-6.015, 7.088, 2.005], [-4.01, 5.671, 2.005], [-2.005, 7.088, 2.005], [0.0, 0.0, 2.005], [-10.024, 7.088, 2.005], [0.0, 5.671, 2.005], [-2.005, 1.418, 2.005], [-6.015, 8.506, 4.01], [-8.019, 4.253, 4.01], [-6.015, 2.835, 4.01], [-4.01, 4.253, 4.01], [-10.024, 8.506, 4.01], [-8.019, 9.924, 4.01], [-2.005, 2.835, 4.01], [0.0, 4.253, 4.01], [-8.019, 5.671, 6.015], [-6.015, 7.088, 6.015], [-4.01, 5.671, 6.015], [-2.005, 7.088, 6.015], [0.0, 0.0, 6.015], [-10.024, 7.088, 6.015], [0.0, 5.671, 6.015], [-2.005, 1.418, 6.015], [-0.004, 4.244, 8.001], [-8.013, 9.934, 8.026], [-4.006, 4.265, 8.027], [-8.025, 4.242, 8.008], [-2.012, 2.829, 8.021], [-10.016, 8.515, 8.001], [-6.024, 8.494, 8.024], [-2.002, 8.512, 8.01], [-8.005, 11.368, 10.028], [-0.019, 5.661, 9.993], [-3.997, 5.691, 10.034], [-8.031, 5.647, 10.011], [-2.017, 1.397, 10.019], [-6.032, 7.07, 10.03], [-10.002, 7.102, 9.993], [-1.992, 7.109, 10.016], [-0.022, 4.195, 11.948], [-8.002, 9.991, 12.055], [-3.97, 4.272, 12.029], [-8.05, 4.181, 11.978], [-9.98, 8.576, 11.939], [-6.074, 8.501, 12.021], [-2.023, 2.805, 12.022], [-1.968, 8.55, 12.001], [-0.033, 5.594, 13.925], [0.027, 0.136, 14.036], [-3.95, 5.748, 13.998], [-8.109, 5.554, 13.982], [-2.073, 1.377, 14.022], [-6.08, 6.945, 13.92], [-9.97, 7.168, 13.9], [-1.939, 7.151, 13.981], [2.14, 2.496, 16.537], [-8.533, 4.455, 16.59], [-2.68, 1.468, 16.855], [-3.979, 5.164, 16.733], [-6.112, 7.414, 16.671], [-0.202, 4.454, 16.523], [-5.587, 2.497, 16.671], [0.594, -0.247, 16.79], [-2.27, 1.534, 20.146], [-3.303, 5.738, 20.128], [-8.238, 4.378, 20.083], [2.681, 2.858, 20.085], [-5.755, 2.683, 20.094], [-6.737, 7.002, 20.115], [0.213, -0.194, 20.142], [-0.727, 4.154, 20.092], [-0.329, 4.279, 23.319], [-5.33, 2.902, 23.33], [-6.32, 7.182, 23.329], [0.686, 0.042, 23.331], [-3.746, 5.545, 23.326], [-8.726, 4.158, 23.32], [2.278, 2.699, 23.325], [-2.755, 1.27, 23.332], [-2.278, 1.526, 26.52], [-3.307, 5.734, 26.512], [-8.252, 4.365, 26.535], [2.675, 2.852, 26.571], [-1.751, 8.351, 26.558], [-6.747, 6.989, 26.542], [4.214, 5.471, 26.522], [-0.734, 4.145, 26.529]]}}], "notes_on_the_results": {"notes": ["the calculated gap is 0.2 to 0.4 eV narrower than the measured one"]}, "run_times": ["structure search with the learned potential PET-MAD, 3 runs (146 to 181 atoms): 417 to 615 s each on 16 vCPUs (AMD EPYC, Intel Xeon).", "r²SCAN relaxation in our DFT code (146 atoms): 398 s on 16 vCPUs (Intel Xeon).", "r²SCAN single point in our DFT code (146 atoms): 531 s on 60 vCPUs (AMD EPYC).", "r²SCAN relaxation in our DFT code, 2 runs (160 to 181 atoms): 132 to 503 s each on 60 vCPUs (AMD EPYC, Intel Xeon).", "r²SCAN single point in our DFT code, 2 runs (160 to 181 atoms): 164 to 267 s each on 60 vCPUs (Intel Xeon)."]}